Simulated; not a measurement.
{"material": "Ti on InAlP₂(110)", "family": "semiconductors under one contact", "design": {"semiconductor": "InAlP2", "face": "(110)", "contact": "Ti"}, "name": "Ti on InAlP₂(110)", "semiconductor": "InAlP2", "semiconductor_face": "(110)", "contact": "Ti", "contact_structure": "hcp", "contact_space_group": "P6_3/mmc", "spin": "none, so any magnetic order is left out", "terminating_element": null, "segregated_element": null, "method": "Periodic cells of alternating semiconductor and contact, each with two interfaces and its own orientation of the contact, which takes the strain. The learned potential PET-MAD chose each cell's endings and arrangement. Our DFT code then relaxed all but the semiconductor's middle in r²SCAN (PAW, 480 eV). A barrier joins r²SCAN's Fermi level to the bulk's HSE06 band edges through the electrostatic potential in that middle, with spin–orbit coupling in the valence edge. It and the interface energy are means of the cell's two interfaces. The interface energy is against the bulk semiconductor and the strained contact, whose strain energy is the learned potential's, at the chemical potentials given, which are in the middle of any range that is left free, and against the pure element for any added atoms. That with no reservoir has each cell at the potentials that favour it least, of those that the two crystals allow with the difference between the two mixed elements held as given. A relaxation has settled once its forces are under 0.12 eV/Å and the next step promises under 0.03 eV, or once they are under 0.35 eV/Å and two steps have gained under 0.03 eV.", "check_against_measurements": {"summary": "The calculated electron barriers were compared with 84 published values, for cleanly laid metals and a few silicides on 16 semiconductors, and their difference between two semiconductors under one contact was 0.42 eV off (root mean square), or 0.38 eV without two partly finished cases. Diamond, SiC, GaN and ZnO were then set aside, as their barriers had been 0.6 to 1.2 eV off in separate checks of changing the contact, and on the other eleven it was 0.30 eV off, against 0.58 eV for predicting none, with barriers that were 0.16 eV too low on average, and nearly 0.4 eV on ZnS, ZnTe and CdTe. The difference between two contacts on one III–V crystal was worse than predicting none, and so was that between two nitrides or other such compounds on Si or Ge. On Ge, counting a later comparison, six of the seven contacts that were calculated under 0.35 eV measure 0.49 to 0.60. The ordered alloys, InAs, GaSb, AlSb, AlP, BP, BAs, BeTe, CdSe, the polar faces of CdS, compound contacts on any of these but Si and Ge, hole barriers, interface energies and the effect of changing the face are unchecked.", "properties": {"electron barrier": {"bar": "missed, with an error in a change of 0.42 eV, against a bar of 0.40 and 1.50 for predicting no change, once two partly finished cases are counted", "least_change_taken_as_resolved": "0.45 eV"}}, "failed": {"a barrier's change between two contacts on one III–V crystal": "an error in a change of 0.22 eV, against a bar of 0.40 and 0.17 for predicting no change", "a barrier's change between two nitrides or other such compounds on Si or Ge": "an error in a change of 0.36 eV, against a bar of 0.40 and 0.26 for predicting no change"}}, "notes": ["every interface is clean and at 0 K; the search lets the outer 3 to 4 Å of each crystal mix, which for a reactive metal can take up most or all of the contact, as that may be only 11 Å thick", "the search is short and can miss the lowest arrangement, and the barriers have no image lowering or band bending", "the k-mesh is shifted to leave out the zone's centre, so states at a band's very edge aren't sampled; a negative barrier means that the Fermi level lies in the band, and its size is rough", "VASP supplied the band edges' small steps from the k-mesh to the true extrema, and the spin–orbit shift", "the two mixed elements' chemical potentials differ as the energies of formation of InP and AlP do, or as nearly as the contact allows", "InAlP₂ is an ordered crystal, which stands for the alloy with equal parts"], "caution": "Some of these results are doubtful; see the notes after them.", "electron_barrier_eV": 0.99, "hole_barrier_eV": 1.24, "hse06_band_gap_eV": 2.23, "interface_energy_J_per_m2": -1.36, "interface_energy_with_no_reservoir_J_per_m2": -1.11, "values_are": "means over the cells", "cells_without_a_result": 0, "barrier_standard_error_eV": 0.08, "barrier_standard_error_is": "from the 0.14 eV by which such a contact's cells usually scatter", "chemical_potentials_against_the_elements_eV": {"In": -0.36, "Al": -1.1, "P": -0.36, "Ti": 0.0}, "cells": [{"contact_face": "(10-11)", "contact_strains_percent": [4.1, -5.8], "area_angstrom2": 91.3, "formula": "Al25In25P59Ti71", "electron_barrier_eV": 0.91, "hole_barrier_eV": 1.32, "interface_energy_J_per_m2": -1.6, "depth_of_the_deepest_atom_whose_bonding_differs_from_the_bulks_angstrom": 4.0, "k_mesh": [6, 2, 1], "largest_force_eV_per_angstrom": 0.102, "relaxation_settled": true, "thickest_mixed_layer_angstrom": 3.9, "contact_atoms": 71, "contact_atoms_over_3.6_angstrom_from_the_semiconductors": 24, "structure_from_the_learned_potential": {"lattice_angstrom": [[0.0, 5.692, 0.0], [-16.047, 0.0, 0.0], [3.188, 1.6, 38.85]], "species": ["Ti", "Ti", "Ti", "Ti", "Ti", "Ti", "Ti", "Ti", "Ti", "Ti", "Ti", "Ti", "P", "P", "P", "P", "Ti", "P", "Ti", "P", "Ti", "Ti", "Ti", "Ti", "Ti", "Ti", "Ti", "Ti", "P", "Ti", "Ti", "In", "P", "In", "In", "P", "Al", "In", "P", "P", "P", "Al", "P", "Al", "P", "Al", "Al", "In", "In", "In", "In", "P", "P", "P", "P", "Al", "P", "Al", "P", "Al", "P", "Al", "P", "In", "In", "In", "In", "P", "P", "P", "P", "Al", "P", "Al", "P", "Al", "P", "Al", "P", "In", "In", "In", "In", "P", "P", "P", "P", "Al", "P", "Al", "P", "Al", "P", "Al", "P", "In", "In", "In", "In", "P", "P", "P", "P", "Al", "P", "Al", "P", "Al", "P", "Al", "P", "P", "P", "P", "In", "P", "In", "In", "In", "Al", "Al", "Al", "Al", "P", "P", "Ti", "P", "P", "P", "In", "Ti", "Ti", "P", "Ti", "Ti", "Ti", "Ti", "Ti", "Ti", "Ti", "Ti", "P", "P", "P", "Ti", "Ti", "Ti", "Ti", "Ti", "Ti", "Ti", "Ti", "Ti", "Ti", "Ti", "Ti", "Ti", "Ti", "Ti", "Ti", "Ti", "Ti", "Ti", "Ti", "Ti", "Ti", "Ti", "Ti", "Ti", "Ti", "Ti", "Ti", "Ti", "Ti", "Ti", "Ti", "Ti", "Ti", "Ti", "Ti"], "cartesian_positions_angstrom": [[-10.294, 0.808, -17.914], [-5.323, 2.497, -17.641], [-16.029, 0.533, -16.935], [-10.872, 3.39, -17.38], [-13.206, 1.704, -17.378], [-0.646, 3.226, -16.726], [-14.12, 4.378, -17.008], [-8.333, 4.404, -17.34], [-5.736, 5.466, -17.122], [-3.02, 4.238, -17.292], [-7.839, 1.629, -16.832], [-2.803, 1.347, -16.562], [-12.028, 5.422, -16.594], [-1.503, 5.133, -15.354], [-6.652, 3.571, -15.752], [-14.726, 2.391, -15.554], [-10.477, 1.243, -15.272], [-4.076, 5.3, -15.306], [-5.372, 1.645, -15.021], [-9.94, 3.915, -15.032], [-12.454, 3.459, -14.942], [-13.537, 0.418, -14.779], [-7.982, -0.14, -14.762], [-0.52, 1.405, -14.215], [-15.601, 4.217, -14.066], [-2.905, 3.228, -14.502], [-8.072, 2.713, -13.97], [-5.63, 4.514, -13.6], [-11.979, 1.547, -13.304], [-2.804, 0.259, -13.278], [-10.164, 5.567, -12.774], [-5.524, 1.855, -12.363], [-0.571, 5.303, -12.163], [-14.612, 1.994, -12.282], [-12.96, 4.54, -12.337], [-7.746, 4.823, -12.388], [-1.675, 2.913, -12.085], [-10.161, 2.892, -11.896], [-3.851, 4.136, -11.938], [-2.021, 1.553, -10.07], [-10.034, 1.056, -10.086], [-0.082, 5.87, -9.923], [-14.018, 1.293, -9.924], [-7.921, 5.617, -10.105], [-5.946, 1.222, -9.98], [-3.898, 5.679, -10.042], [-12.106, 5.566, -9.971], [-10.005, 2.766, -8.08], [-14.084, 2.903, -7.995], [-5.968, 2.852, -8.043], [-2.047, 2.899, -7.961], [-0.041, 4.432, -8.026], [-8.018, 4.345, -8.074], [-4.001, 4.446, -8.005], [-12.006, 4.329, -7.978], [-12.035, 0.0, -6.018], [-14.041, 1.294, -6.018], [-8.024, 0.0, -6.018], [-10.03, 1.294, -6.018], [-4.012, 0.0, -6.018], [-6.018, 1.294, -6.018], [-16.047, 0.0, -6.018], [-2.006, 1.294, -6.018], [-14.041, 2.846, -4.012], [-10.03, 2.846, -4.012], [-6.018, 2.846, -4.012], [-2.006, 2.846, -4.012], [-12.035, 4.398, -4.012], [-8.024, 4.398, -4.012], [-4.012, 4.398, -4.012], [-16.047, 4.398, -4.012], [-12.035, 0.0, -2.006], [-14.041, 1.294, -2.006], [-8.024, 0.0, -2.006], [-10.03, 1.294, -2.006], [-4.012, 0.0, -2.006], [-6.018, 1.294, -2.006], [-16.047, 0.0, -2.006], [-2.006, 1.294, -2.006], [-14.041, 2.846, 0.0], [-10.03, 2.846, 0.0], [-6.018, 2.846, 0.0], [-2.006, 2.846, 0.0], [-12.035, 4.398, 0.0], [-8.024, 4.398, 0.0], [-4.012, 4.398, 0.0], [-16.047, 4.398, 0.0], [-12.035, 0.0, 2.006], [-14.041, 1.294, 2.006], [-8.024, 0.0, 2.006], [-10.03, 1.294, 2.006], [-4.012, 0.0, 2.006], [-6.018, 1.294, 2.006], [-16.047, 0.0, 2.006], [-2.006, 1.294, 2.006], [-14.041, 2.846, 4.012], [-10.03, 2.846, 4.012], [-6.018, 2.846, 4.012], [-2.006, 2.846, 4.012], [-12.035, 4.398, 4.012], [-8.024, 4.398, 4.012], [-4.012, 4.398, 4.012], [-16.047, 4.398, 4.012], [-12.035, 0.0, 6.018], [-14.041, 1.294, 6.018], [-8.024, 0.0, 6.018], [-10.03, 1.294, 6.018], [-4.012, 0.0, 6.018], [-6.018, 1.294, 6.018], [-16.047, 0.0, 6.018], [-2.006, 1.294, 6.018], [-12.124, 4.396, 7.93], [-4.088, 4.212, 7.924], [-7.954, 4.437, 8.015], [-1.935, 2.91, 7.887], [-0.08, 4.61, 8.092], [-10.124, 2.865, 8.053], [-6.087, 2.644, 8.116], [-14.0, 2.639, 8.29], [-7.524, 0.411, 9.797], [-1.209, 5.698, 9.914], [-3.761, 4.88, 10.134], [-12.225, 4.71, 10.306], [-1.203, 2.424, 10.323], [-5.192, 1.13, 10.283], [-15.286, 3.978, 10.538], [-14.273, 0.451, 10.563], [-11.105, 2.381, 10.522], [-9.892, 5.584, 10.598], [-8.06, 3.326, 10.642], [-3.101, 1.448, 11.519], [-13.286, 2.364, 11.651], [-4.039, 3.603, 12.255], [-1.646, 4.173, 12.153], [-5.899, 5.266, 12.067], [-16.074, 1.135, 12.115], [-8.432, 0.77, 12.332], [-10.415, 3.885, 12.386], [-6.084, 2.364, 12.394], [-13.505, 5.051, 12.711], [-11.097, 0.948, 12.534], [-15.328, 3.337, 13.01], [-7.799, 4.259, 13.247], [-2.049, 0.605, 13.53], [-3.78, 4.826, 14.398], [-14.197, 1.3, 14.458], [-8.987, 2.385, 14.574], [-0.846, 2.399, 14.724], [-3.963, 2.001, 14.338], [-9.344, 5.274, 14.812], [-11.701, 2.636, 14.592], [-6.614, 0.722, 14.651], [-14.084, 3.911, 15.149], [-0.316, 5.13, 14.635], [-6.361, 3.571, 15.051], [-11.9, 5.481, 15.053], [-4.923, 5.198, 16.801], [-4.853, 2.233, 16.917], [-10.399, 0.944, 17.126], [-15.573, 0.851, 16.909], [-10.564, 3.8, 16.971], [-15.741, 3.587, 17.114], [-7.807, 5.169, 17.059], [-7.827, 2.328, 17.134], [-13.031, 2.246, 17.111], [-2.313, 0.78, 16.573], [-13.253, 5.104, 17.44], [-2.433, 3.677, 16.887], [-6.267, 0.903, 19.014], [-6.109, 3.985, 19.039], [-11.626, 2.227, 19.386], [-0.997, 2.096, 19.302], [-11.684, 5.033, 19.464], [-0.794, 5.045, 18.972], [-9.171, 0.953, 19.659], [-8.944, 3.796, 19.176], [-14.488, 3.612, 19.758], [-3.814, 2.487, 19.461], [-14.2, 0.83, 19.524], [-3.569, 5.454, 19.114]]}, "structure_relaxed_in_r2scan": {"lattice_angstrom": [[0.0, 5.692, 0.0], [-16.047, 0.0, 0.0], [3.268, 1.43, 38.818]], "species": ["Ti", "Ti", "Ti", "Ti", "Ti", "Ti", "Ti", "Ti", "Ti", "Ti", "Ti", "Ti", "P", "P", "P", "P", "Ti", "P", "Ti", "P", "Ti", "Ti", "Ti", "Ti", "Ti", "Ti", "Ti", "Ti", "P", "Ti", "Ti", "In", "P", "In", "In", "P", "Al", "In", "P", "P", "P", "Al", "P", "Al", "P", "Al", "Al", "In", "In", "In", "In", "P", "P", "P", "P", "Al", "P", "Al", "P", "Al", "P", "Al", "P", "In", "In", "In", "In", "P", "P", "P", "P", "Al", "P", "Al", "P", "Al", "P", "Al", "P", "In", "In", "In", "In", "P", "P", "P", "P", "Al", "P", "Al", "P", "Al", "P", "Al", "P", "In", "In", "In", "In", "P", "P", "P", "P", "Al", "P", "Al", "P", "Al", "P", "Al", "P", "P", "P", "P", "In", "P", "In", "In", "In", "Al", "Al", "Al", "Al", "P", "P", "Ti", "P", "P", "P", "In", "Ti", "Ti", "P", "Ti", "Ti", "Ti", "Ti", "Ti", "Ti", "Ti", "Ti", "P", "P", "P", "Ti", "Ti", "Ti", "Ti", "Ti", "Ti", "Ti", "Ti", "Ti", "Ti", "Ti", "Ti", "Ti", "Ti", "Ti", "Ti", "Ti", "Ti", "Ti", "Ti", "Ti", "Ti", "Ti", "Ti", "Ti", "Ti", "Ti", "Ti", "Ti", "Ti", "Ti", "Ti", "Ti", "Ti", "Ti", "Ti"], "cartesian_positions_angstrom": [[-10.371, 0.938, -17.898], [-5.315, 2.482, -17.683], [-15.957, 0.53, -16.856], [-10.861, 3.477, -17.348], [-13.144, 1.789, -17.291], [-0.684, 3.215, -16.626], [-14.177, 4.342, -16.975], [-8.396, 4.517, -17.255], [-5.731, 5.501, -17.168], [-3.098, 4.043, -17.23], [-7.849, 1.655, -16.873], [-2.767, 1.32, -16.55], [-12.096, 5.436, -16.598], [-1.547, 5.142, -15.325], [-6.623, 3.598, -15.798], [-14.709, 2.405, -15.473], [-10.505, 1.095, -15.256], [-4.087, 5.254, -15.314], [-5.354, 1.648, -15.06], [-9.934, 4.068, -15.0], [-12.396, 3.468, -14.908], [-13.557, 0.404, -14.747], [-7.924, -0.036, -14.645], [-0.538, 1.402, -14.182], [-15.625, 4.238, -14.046], [-2.914, 3.212, -14.43], [-8.082, 2.753, -14.066], [-5.643, 4.49, -13.582], [-11.987, 1.557, -13.273], [-2.892, 0.329, -13.308], [-10.201, 5.557, -12.708], [-5.609, 1.775, -12.438], [-0.66, 5.317, -12.163], [-14.578, 2.046, -12.28], [-12.909, 4.518, -12.32], [-7.745, 4.692, -12.343], [-1.655, 2.911, -12.04], [-10.1, 2.858, -11.9], [-3.844, 4.13, -11.926], [-2.021, 1.554, -10.047], [-9.985, 1.072, -10.057], [-0.098, 5.858, -9.921], [-14.028, 1.249, -9.935], [-7.912, 5.573, -10.087], [-5.945, 1.198, -10.018], [-3.899, 5.673, -10.042], [-12.064, 5.589, -9.976], [-10.01, 2.778, -8.076], [-14.078, 2.882, -8.017], [-5.975, 2.83, -8.068], [-2.051, 2.908, -7.95], [-0.037, 4.424, -8.021], [-8.01, 4.337, -8.051], [-4.015, 4.441, -8.005], [-12.012, 4.33, -7.984], [-12.035, 0.0, -6.018], [-14.041, 1.294, -6.018], [-8.024, 0.0, -6.018], [-10.03, 1.294, -6.018], [-4.012, 0.0, -6.018], [-6.018, 1.294, -6.018], [-16.047, 0.0, -6.018], [-2.006, 1.294, -6.018], [-14.041, 2.846, -4.012], [-10.03, 2.846, -4.012], [-6.018, 2.846, -4.012], [-2.006, 2.846, -4.012], [-12.035, 4.398, -4.012], [-8.024, 4.398, -4.012], [-4.012, 4.398, -4.012], [-16.047, 4.398, -4.012], [-12.035, 0.0, -2.006], [-14.041, 1.294, -2.006], [-8.024, 0.0, -2.006], [-10.03, 1.294, -2.006], [-4.012, 0.0, -2.006], [-6.018, 1.294, -2.006], [-16.047, 0.0, -2.006], [-2.006, 1.294, -2.006], [-14.041, 2.846, 0.0], [-10.03, 2.846, 0.0], [-6.018, 2.846, 0.0], [-2.006, 2.846, 0.0], [-12.035, 4.398, 0.0], [-8.024, 4.398, 0.0], [-4.012, 4.398, 0.0], [-16.047, 4.398, 0.0], [-12.035, 0.0, 2.006], [-14.041, 1.294, 2.006], [-8.024, 0.0, 2.006], [-10.03, 1.294, 2.006], [-4.012, 0.0, 2.006], [-6.018, 1.294, 2.006], [-16.047, 0.0, 2.006], [-2.006, 1.294, 2.006], [-14.041, 2.846, 4.012], [-10.03, 2.846, 4.012], [-6.018, 2.846, 4.012], [-2.006, 2.846, 4.012], [-12.035, 4.398, 4.012], [-8.024, 4.398, 4.012], [-4.012, 4.398, 4.012], [-16.047, 4.398, 4.012], [-12.035, 0.0, 6.018], [-14.041, 1.294, 6.018], [-8.024, 0.0, 6.018], [-10.03, 1.294, 6.018], [-4.012, 0.0, 6.018], [-6.018, 1.294, 6.018], [-16.047, 0.0, 6.018], [-2.006, 1.294, 6.018], [-12.106, 4.384, 7.924], [-4.13, 4.17, 7.915], [-7.982, 4.466, 8.034], [-1.949, 2.933, 7.865], [-0.082, 4.61, 8.088], [-10.097, 2.862, 8.046], [-6.165, 2.611, 8.134], [-13.96, 2.614, 8.311], [-7.554, 0.513, 9.762], [-1.218, 5.696, 9.914], [-3.782, 4.898, 10.106], [-12.231, 4.704, 10.283], [-1.215, 2.397, 10.309], [-5.171, 1.128, 10.285], [-15.304, 3.958, 10.527], [-14.255, 0.381, 10.572], [-11.045, 2.294, 10.497], [-9.904, 5.612, 10.578], [-7.961, 3.409, 10.617], [-3.122, 1.487, 11.518], [-13.268, 2.293, 11.563], [-4.062, 3.647, 12.262], [-1.657, 4.136, 12.184], [-5.932, 5.306, 12.05], [-16.049, 1.095, 12.109], [-8.473, 0.834, 12.375], [-10.385, 3.874, 12.299], [-6.115, 2.387, 12.402], [-13.489, 5.008, 12.742], [-11.143, 0.902, 12.604], [-15.35, 3.33, 12.965], [-7.815, 4.287, 13.249], [-2.042, 0.61, 13.47], [-3.759, 4.858, 14.399], [-14.203, 1.339, 14.418], [-8.938, 2.402, 14.63], [-0.854, 2.422, 14.698], [-3.959, 2.023, 14.337], [-9.4, 5.286, 14.788], [-11.671, 2.759, 14.544], [-6.626, 0.788, 14.675], [-14.111, 3.904, 15.146], [-0.34, 5.151, 14.638], [-6.332, 3.613, 15.07], [-11.996, 5.57, 15.234], [-4.914, 5.237, 16.823], [-4.833, 2.283, 16.918], [-10.388, 1.022, 17.099], [-15.59, 0.904, 16.932], [-10.518, 3.803, 16.971], [-15.745, 3.602, 17.101], [-7.844, 5.181, 17.112], [-7.813, 2.328, 17.19], [-12.971, 2.257, 17.065], [-2.33, 0.86, 16.644], [-13.389, 5.083, 17.48], [-2.436, 3.713, 16.903], [-6.164, 0.864, 19.042], [-6.03, 3.925, 19.035], [-11.624, 2.348, 19.365], [-0.875, 2.189, 19.263], [-11.646, 5.208, 19.304], [-0.771, 5.195, 18.939], [-9.181, 0.919, 19.627], [-8.962, 3.758, 19.196], [-14.477, 3.668, 19.728], [-3.722, 2.325, 19.394], [-14.237, 0.888, 19.591], [-3.553, 5.284, 19.163]]}}, {"contact_face": "(10-11)", "contact_strains_percent": [4.3, -6.0], "area_angstrom2": 91.3, "formula": "Al24In25P56Ti71", "electron_barrier_eV": 0.98, "hole_barrier_eV": 1.26, "interface_energy_J_per_m2": -1.34, "rough_electron_barriers_at_the_semiconductors_upper_and_lower_faces_from_the_field_in_its_middle_eV": [0.86, 1.1], "depth_of_the_deepest_atom_whose_bonding_differs_from_the_bulks_angstrom": 4.0, "k_mesh": [6, 2, 1], "largest_force_eV_per_angstrom": 0.071, "relaxation_settled": true, "thickest_mixed_layer_angstrom": 4.3, "contact_atoms": 71, "contact_atoms_over_3.6_angstrom_from_the_semiconductors": 26, "structure_from_the_learned_potential": {"lattice_angstrom": [[0.0, 5.692, 0.0], [-16.047, 0.0, 0.0], [2.301, 2.021, 38.477]], "species": ["Ti", "Ti", "Ti", "Ti", "Ti", "Ti", "Ti", "Ti", "Ti", "Ti", "Ti", "Ti", "P", "P", "P", "P", "Ti", "Ti", "Ti", "Ti", "Ti", "Ti", "Ti", "Ti", "Ti", "Ti", "P", "Ti", "P", "Ti", "P", "In", "In", "Al", "P", "Al", "Al", "Al", "Ti", "In", "In", "In", "In", "P", "P", "P", "P", "Al", "P", "Al", "P", "Al", "P", "Al", "P", "In", "In", "In", "In", "P", "P", "P", "P", "Al", "P", "Al", "P", "Al", "P", "Al", "P", "In", "In", "In", "In", "P", "P", "P", "P", "Al", "P", "Al", "P", "Al", "P", "Al", "P", "In", "In", "In", "In", "P", "P", "P", "P", "Al", "P", "Al", "P", "Al", "P", "Al", "P", "P", "P", "P", "P", "In", "In", "In", "In", "Al", "Al", "Al", "Al", "P", "P", "P", "P", "P", "P", "Ti", "P", "Ti", "Ti", "P", "In", "In", "In", "Ti", "Ti", "Ti", "Ti", "Ti", "Ti", "Ti", "P", "P", "P", "P", "Ti", "Ti", "Ti", "Ti", "Ti", "Ti", "Ti", "Ti", "Ti", "Ti", "Ti", "Ti", "Ti", "Ti", "Ti", "Ti", "Ti", "Ti", "Ti", "Ti", "Ti", "Ti", "Ti", "Ti", "Ti", "Ti", "Ti", "Ti", "Ti", "Ti", "Ti", "Ti", "Ti", "Ti", "Ti", "Ti"], "cartesian_positions_angstrom": [[-1.115, 3.14, -15.969], [-11.792, 4.95, -15.592], [-3.789, 2.265, -15.507], [-9.224, 0.318, -15.27], [-8.486, 3.189, -15.364], [-6.378, 0.942, -14.956], [-14.582, 4.075, -15.257], [-11.095, 2.14, -15.269], [-0.328, 0.65, -15.225], [-5.933, 3.935, -14.934], [-2.998, 5.07, -14.994], [-13.722, 1.233, -14.914], [-10.26, 4.093, -13.802], [-0.706, 4.365, -13.897], [-4.112, 0.956, -13.358], [-4.065, 3.565, -13.262], [-1.953, 2.254, -13.372], [-12.629, 3.403, -13.319], [-8.103, 5.07, -13.009], [-8.899, 2.162, -13.0], [-15.328, 2.594, -12.943], [-11.326, 0.496, -12.925], [-6.071, 2.274, -12.497], [-14.911, 5.418, -12.55], [-2.432, 5.175, -12.281], [-5.482, 5.122, -11.976], [-7.662, 3.492, -11.221], [-10.339, 3.766, -11.271], [-9.472, 0.547, -11.202], [-3.53, 2.325, -11.151], [-12.816, 4.743, -11.288], [-13.286, 1.937, -11.01], [-0.77, 1.202, -10.698], [-0.639, 4.047, -10.589], [-5.62, 1.24, -10.138], [-7.598, 5.525, -9.967], [-3.552, 5.406, -9.916], [-11.338, 0.48, -9.701], [-14.275, 5.374, -9.442], [-2.034, 2.526, -8.252], [-10.196, 2.704, -8.244], [-14.128, 2.542, -8.238], [-6.044, 2.82, -8.047], [-16.036, 4.316, -8.068], [-12.155, 4.583, -8.064], [-8.096, 4.352, -7.962], [-3.93, 4.269, -7.907], [-12.035, 0.0, -6.018], [-14.041, 1.294, -6.018], [-8.024, 0.0, -6.018], [-10.03, 1.294, -6.018], [-4.012, 0.0, -6.018], [-6.018, 1.294, -6.018], [-16.047, 0.0, -6.018], [-2.006, 1.294, -6.018], [-14.041, 2.846, -4.012], [-10.03, 2.846, -4.012], [-6.018, 2.846, -4.012], [-2.006, 2.846, -4.012], [-12.035, 4.398, -4.012], [-8.024, 4.398, -4.012], [-4.012, 4.398, -4.012], [-16.047, 4.398, -4.012], [-12.035, 0.0, -2.006], [-14.041, 1.294, -2.006], [-8.024, 0.0, -2.006], [-10.03, 1.294, -2.006], [-4.012, 0.0, -2.006], [-6.018, 1.294, -2.006], [-16.047, 0.0, -2.006], [-2.006, 1.294, -2.006], [-14.041, 2.846, 0.0], [-10.03, 2.846, 0.0], [-6.018, 2.846, 0.0], [-2.006, 2.846, 0.0], [-12.035, 4.398, 0.0], [-8.024, 4.398, 0.0], [-4.012, 4.398, 0.0], [-16.047, 4.398, 0.0], [-12.035, 0.0, 2.006], [-14.041, 1.294, 2.006], [-8.024, 0.0, 2.006], [-10.03, 1.294, 2.006], [-4.012, 0.0, 2.006], [-6.018, 1.294, 2.006], [-16.047, 0.0, 2.006], [-2.006, 1.294, 2.006], [-14.041, 2.846, 4.012], [-10.03, 2.846, 4.012], [-6.018, 2.846, 4.012], [-2.006, 2.846, 4.012], [-12.035, 4.398, 4.012], [-8.024, 4.398, 4.012], [-4.012, 4.398, 4.012], [-16.047, 4.398, 4.012], [-12.035, 0.0, 6.018], [-14.041, 1.294, 6.018], [-8.024, 0.0, 6.018], [-10.03, 1.294, 6.018], [-4.012, 0.0, 6.018], [-6.018, 1.294, 6.018], [-16.047, 0.0, 6.018], [-2.006, 1.294, 6.018], [-12.044, 4.41, 7.975], [-0.018, 4.264, 7.995], [-3.974, 4.38, 8.023], [-8.049, 4.455, 8.026], [-10.036, 2.897, 7.98], [-6.037, 2.946, 7.942], [-13.994, 2.783, 8.104], [-2.048, 2.726, 8.139], [-11.86, 5.768, 9.902], [-16.036, 5.601, 9.925], [-8.084, 0.221, 9.92], [-4.169, 5.648, 10.02], [-6.014, 1.388, 9.888], [-14.005, 1.149, 10.151], [-10.013, 1.568, 10.089], [-2.042, 1.135, 10.272], [-11.557, 4.182, 11.659], [-16.01, 4.467, 12.012], [-13.642, 5.202, 12.272], [-4.765, 4.739, 12.18], [-9.486, 3.075, 12.127], [-2.291, 5.14, 12.393], [-8.376, 5.401, 12.219], [-6.121, 2.334, 12.212], [-14.566, 2.337, 12.56], [-1.721, 2.227, 12.783], [-10.425, 5.483, 13.61], [-12.077, 3.071, 13.81], [-15.806, 5.843, 14.107], [-4.556, 0.607, 14.115], [-7.149, 4.342, 13.979], [-7.991, 1.405, 14.181], [-3.933, 3.526, 14.198], [-12.8, 5.6, 14.551], [-2.29, 5.564, 14.809], [-9.643, 3.34, 14.634], [-15.544, 1.946, 15.727], [-1.277, 3.419, 15.549], [-6.156, 0.254, 16.249], [-8.835, 5.402, 16.135], [-11.374, 4.345, 16.219], [-14.263, 3.934, 16.006], [-10.938, 1.513, 15.96], [-3.422, 1.714, 16.409], [-5.828, 3.043, 16.215], [-13.681, 0.898, 16.624], [-0.641, 5.739, 16.759], [-3.489, 4.577, 16.733], [-8.421, 2.58, 16.682], [-7.245, 4.408, 18.446], [-4.727, -0.02, 18.835], [-10.109, 3.682, 18.654], [-12.699, 2.876, 18.365], [-15.521, 2.248, 18.221], [-2.189, 1.188, 18.805], [-6.844, 1.588, 18.73], [-4.415, 2.882, 18.85], [-9.52, 0.869, 18.711], [-12.039, -0.008, 18.652], [-14.818, 4.96, 18.736], [-1.667, 3.974, 18.703], [-8.427, 2.876, 20.697], [-5.875, 3.971, 20.85], [-11.211, 2.095, 20.889], [-13.803, 1.249, 20.569], [-0.59, 0.147, 20.661], [-3.297, 4.58, 20.994], [-7.842, 0.099, 20.867], [-5.178, 1.281, 21.195], [-10.532, 4.956, 21.111], [-13.156, 4.064, 20.836], [-16.035, 2.996, 20.957], [-2.576, 1.841, 21.385]]}, "structure_relaxed_in_r2scan": {"lattice_angstrom": [[0.0, 5.692, 0.0], [-16.047, 0.0, 0.0], [2.157, 2.037, 38.527]], "species": ["Ti", "Ti", "Ti", "Ti", "Ti", "Ti", "Ti", "Ti", "Ti", "Ti", "Ti", "Ti", "P", "P", "P", "P", "Ti", "Ti", "Ti", "Ti", "Ti", "Ti", "Ti", "Ti", "Ti", "Ti", "P", "Ti", "P", "Ti", "P", "In", "In", "Al", "P", "Al", "Al", "Al", "Ti", "In", "In", "In", "In", "P", "P", "P", "P", "Al", "P", "Al", "P", "Al", "P", "Al", "P", "In", "In", "In", "In", "P", "P", "P", "P", "Al", "P", "Al", "P", "Al", "P", "Al", "P", "In", "In", "In", "In", "P", "P", "P", "P", "Al", "P", "Al", "P", "Al", "P", "Al", "P", "In", "In", "In", "In", "P", "P", "P", "P", "Al", "P", "Al", "P", "Al", "P", "Al", "P", "P", "P", "P", "P", "In", "In", "In", "In", "Al", "Al", "Al", "Al", "P", "P", "P", "P", "P", "P", "Ti", "P", "Ti", "Ti", "P", "In", "In", "In", "Ti", "Ti", "Ti", "Ti", "Ti", "Ti", "Ti", "P", "P", "P", "P", "Ti", "Ti", "Ti", "Ti", "Ti", "Ti", "Ti", "Ti", "Ti", "Ti", "Ti", "Ti", "Ti", "Ti", "Ti", "Ti", "Ti", "Ti", "Ti", "Ti", "Ti", "Ti", "Ti", "Ti", "Ti", "Ti", "Ti", "Ti", "Ti", "Ti", "Ti", "Ti", "Ti", "Ti", "Ti", "Ti"], "cartesian_positions_angstrom": [[-1.07, 3.382, -16.05], [-11.813, 4.865, -15.638], [-3.55, 2.356, -15.518], [-9.14, 0.152, -15.213], [-8.354, 2.983, -15.345], [-6.217, 0.984, -14.745], [-14.631, 4.244, -15.373], [-11.004, 1.963, -15.368], [-0.519, 0.73, -15.527], [-5.896, 4.016, -14.815], [-3.134, 5.154, -14.86], [-13.873, 1.42, -15.377], [-10.216, 3.87, -13.9], [-0.686, 4.622, -13.914], [-3.956, 1.224, -13.297], [-3.982, 3.622, -13.142], [-1.755, 2.42, -13.384], [-12.567, 3.102, -13.458], [-8.051, 4.766, -12.855], [-9.037, 1.81, -13.03], [-15.281, 3.273, -12.455], [-11.378, 0.198, -13.017], [-6.129, 2.491, -12.28], [-14.769, 5.984, -13.042], [-2.327, 5.283, -12.205], [-5.304, 5.39, -12.087], [-8.218, 2.971, -11.069], [-10.573, 3.38, -11.303], [-9.707, 0.141, -11.189], [-3.346, 2.364, -11.054], [-13.201, 4.575, -11.634], [-13.205, 1.781, -11.053], [-0.52, 1.225, -10.748], [-0.882, 4.043, -10.301], [-5.522, 1.338, -10.099], [-7.443, 5.272, -10.218], [-3.56, 5.471, -9.862], [-11.233, 0.722, -9.49], [-14.316, 5.143, -9.582], [-2.169, 2.475, -8.256], [-10.157, 2.885, -8.168], [-14.672, 2.059, -8.389], [-6.032, 2.831, -8.014], [-16.002, 4.248, -8.018], [-12.147, 4.683, -8.171], [-8.035, 4.41, -8.043], [-3.96, 4.306, -7.877], [-12.035, 0.0, -6.018], [-14.041, 1.294, -6.018], [-8.024, 0.0, -6.018], [-10.03, 1.294, -6.018], [-4.012, 0.0, -6.018], [-6.018, 1.294, -6.018], [-16.047, 0.0, -6.018], [-2.006, 1.294, -6.018], [-14.041, 2.846, -4.012], [-10.03, 2.846, -4.012], [-6.018, 2.846, -4.012], [-2.006, 2.846, -4.012], [-12.035, 4.398, -4.012], [-8.024, 4.398, -4.012], [-4.012, 4.398, -4.012], [-16.047, 4.398, -4.012], [-12.035, 0.0, -2.006], [-14.041, 1.294, -2.006], [-8.024, 0.0, -2.006], [-10.03, 1.294, -2.006], [-4.012, 0.0, -2.006], [-6.018, 1.294, -2.006], [-16.047, 0.0, -2.006], [-2.006, 1.294, -2.006], [-14.041, 2.846, 0.0], [-10.03, 2.846, 0.0], [-6.018, 2.846, 0.0], [-2.006, 2.846, 0.0], [-12.035, 4.398, 0.0], [-8.024, 4.398, 0.0], [-4.012, 4.398, 0.0], [-16.047, 4.398, 0.0], [-12.035, 0.0, 2.006], [-14.041, 1.294, 2.006], [-8.024, 0.0, 2.006], [-10.03, 1.294, 2.006], [-4.012, 0.0, 2.006], [-6.018, 1.294, 2.006], [-16.047, 0.0, 2.006], [-2.006, 1.294, 2.006], [-14.041, 2.846, 4.012], [-10.03, 2.846, 4.012], [-6.018, 2.846, 4.012], [-2.006, 2.846, 4.012], [-12.035, 4.398, 4.012], [-8.024, 4.398, 4.012], [-4.012, 4.398, 4.012], [-16.047, 4.398, 4.012], [-12.035, 0.0, 6.018], [-14.041, 1.294, 6.018], [-8.024, 0.0, 6.018], [-10.03, 1.294, 6.018], [-4.012, 0.0, 6.018], [-6.018, 1.294, 6.018], [-16.047, 0.0, 6.018], [-2.006, 1.294, 6.018], [-12.032, 4.416, 7.99], [-0.013, 4.281, 7.993], [-3.979, 4.375, 8.012], [-8.049, 4.452, 8.023], [-10.032, 2.886, 7.992], [-6.042, 2.942, 7.944], [-13.99, 2.798, 8.097], [-2.038, 2.742, 8.123], [-11.865, 5.764, 9.937], [-16.033, 5.595, 9.943], [-8.072, 0.204, 9.924], [-4.152, 5.672, 9.984], [-6.021, 1.382, 9.886], [-14.011, 1.164, 10.126], [-10.006, 1.54, 10.101], [-2.027, 1.162, 10.238], [-11.538, 4.171, 11.698], [-16.015, 4.384, 11.981], [-13.647, 5.175, 12.298], [-4.676, 4.748, 12.143], [-9.489, 3.048, 12.139], [-2.242, 5.191, 12.346], [-8.309, 5.333, 12.228], [-6.032, 2.324, 12.213], [-14.557, 2.303, 12.546], [-1.859, 2.236, 12.787], [-10.362, 5.472, 13.619], [-12.107, 3.051, 13.839], [-15.867, 5.836, 14.026], [-4.5, 0.618, 14.14], [-7.203, 4.214, 14.044], [-8.018, 1.367, 14.151], [-4.046, 3.501, 14.218], [-12.717, 5.679, 14.528], [-2.255, 5.541, 14.79], [-9.63, 3.33, 14.663], [-15.476, 2.015, 15.536], [-1.331, 3.373, 15.564], [-6.135, 0.306, 16.279], [-8.79, 5.371, 16.127], [-11.399, 4.373, 16.229], [-14.253, 4.062, 15.901], [-10.886, 1.499, 15.955], [-3.406, 1.71, 16.543], [-5.801, 3.085, 16.291], [-13.648, 0.982, 16.581], [-0.561, 5.77, 16.689], [-3.52, 4.53, 16.686], [-8.334, 2.506, 16.662], [-7.194, 4.45, 18.44], [-4.609, 0.03, 18.921], [-10.094, 3.589, 18.572], [-12.756, 2.94, 18.349], [-15.641, 2.394, 18.054], [-2.06, 1.413, 18.905], [-6.793, 1.568, 18.837], [-4.41, 2.925, 18.96], [-9.442, 0.781, 18.75], [-12.017, 0.036, 18.653], [-14.811, 5.104, 18.636], [-1.796, 4.182, 18.763], [-8.408, 2.893, 20.671], [-5.885, 4.09, 20.801], [-11.202, 2.128, 20.711], [-13.836, 1.396, 20.464], [-0.611, 0.177, 20.636], [-3.357, 4.697, 21.196], [-7.882, 0.126, 20.918], [-5.211, 1.336, 21.339], [-10.576, 4.966, 21.056], [-13.23, 4.217, 20.79], [-16.128, 3.041, 20.78], [-2.635, 1.956, 21.524]]}}, {"contact_face": "(10-10)", "contact_strains_percent": [4.2, 0.6], "area_angstrom2": 114.2, "formula": "Al29In27P65Ti95", "electron_barrier_eV": 1.08, "hole_barrier_eV": 1.15, "interface_energy_J_per_m2": -1.14, "depth_of_the_deepest_atom_whose_bonding_differs_from_the_bulks_angstrom": 4.0, "k_mesh": [4, 2, 1], "largest_force_eV_per_angstrom": 0.098, "relaxation_settled": true, "thickest_mixed_layer_angstrom": 3.4, "contact_atoms": 95, "contact_atoms_over_3.6_angstrom_from_the_semiconductors": 41, "structure_from_the_learned_potential": {"lattice_angstrom": [[-8.024, 5.692, 0.0], [-4.012, -11.384, 0.0], [2.424, 4.264, 37.648]], "species": ["Ti", "Ti", "Ti", "Ti", "Ti", "Ti", "Ti", "Ti", "Ti", "Ti", "Ti", "Ti", "Ti", "Ti", "Ti", "Ti", "Ti", "P", "Ti", "Ti", "P", "P", "P", "Ti", "Ti", "Ti", "Ti", "Ti", "P", "Ti", "Ti", "Ti", "Ti", "Ti", "Ti", "Ti", "P", "P", "P", "P", "Al", "P", "Ti", "Al", "In", "Al", "Al", "P", "In", "In", "In", "In", "In", "P", "P", "P", "P", "Al", "P", "Al", "P", "Al", "P", "Al", "P", "Al", "P", "In", "In", "In", "In", "In", "P", "P", "P", "P", "P", "Al", "P", "Al", "P", "Al", "P", "Al", "P", "Al", "P", "In", "In", "In", "In", "In", "P", "P", "P", "P", "P", "Al", "P", "Al", "P", "Al", "P", "Al", "P", "Al", "P", "In", "In", "In", "In", "In", "P", "P", "P", "P", "P", "Al", "P", "Al", "P", "Al", "P", "Al", "P", "Al", "P", "P", "P", "P", "In", "P", "P", "In", "In", "In", "In", "Al", "In", "Al", "Al", "Al", "P", "Ti", "Al", "P", "P", "P", "P", "Ti", "Ti", "Ti", "Ti", "Ti", "Ti", "Ti", "Ti", "Ti", "Ti", "Ti", "Ti", "P", "P", "P", "Ti", "Ti", "P", "P", "Ti", "Ti", "Ti", "Ti", "Ti", "Ti", "Ti", "Ti", "Ti", "Ti", "Ti", "Ti", "Ti", "Ti", "Ti", "Ti", "Ti", "Ti", "Ti", "Ti", "Ti", "Ti", "Ti", "Ti", "Ti", "Ti", "Ti", "Ti", "Ti", "Ti", "Ti", "Ti", "Ti", "Ti", "Ti", "Ti", "Ti", "Ti", "Ti", "Ti", "Ti", "Ti", "Ti", "Ti", "Ti", "Ti", "Ti", "Ti"], "cartesian_positions_angstrom": [[-7.411, -0.756, -15.793], [-1.598, 1.162, -15.619], [-4.478, -7.427, -15.599], [-8.199, -3.457, -15.233], [-3.689, -4.67, -15.324], [-9.3, -6.16, -15.17], [-2.77, -1.836, -15.26], [-6.552, 2.349, -15.218], [-5.343, -2.44, -14.642], [-4.858, 0.16, -15.293], [-9.138, 1.407, -14.935], [-3.818, 2.789, -14.811], [-8.217, 4.564, -14.492], [-11.183, -4.076, -14.467], [-6.304, -5.387, -14.368], [-9.91, -1.342, -14.383], [-2.727, 0.414, -13.486], [-4.071, -6.114, -13.332], [-5.577, -8.19, -13.305], [-7.264, -0.163, -13.304], [-7.836, -6.817, -13.141], [-5.163, 1.41, -13.176], [-8.008, 2.318, -13.072], [-9.046, -4.551, -12.644], [-4.045, -3.76, -12.453], [-6.187, 3.932, -12.646], [-6.701, -3.013, -12.51], [-9.764, 0.433, -12.14], [-8.827, -1.932, -12.15], [-4.77, -0.866, -12.167], [-1.622, -1.939, -12.01], [-4.538, -10.425, -11.862], [-3.182, -7.92, -11.752], [-6.073, -5.94, -11.596], [-3.552, 2.3, -11.548], [-6.577, 1.803, -11.063], [-2.691, 0.006, -11.045], [-10.512, -4.406, -10.469], [-5.395, -8.232, -10.776], [-5.625, -3.858, -10.408], [-7.193, -0.762, -10.606], [-2.223, -3.712, -10.385], [-8.19, -3.43, -10.228], [-7.55, 4.659, -10.23], [-8.62, -6.509, -10.279], [-3.719, -5.656, -10.056], [-4.724, 0.376, -9.66], [-7.99, -1.424, -8.318], [-6.046, 2.513, -8.211], [-10.138, -2.924, -8.086], [-5.912, -2.87, -7.998], [-2.02, -2.748, -8.014], [-6.01, -8.444, -8.103], [-3.947, -6.878, -7.991], [-4.05, -1.194, -7.976], [-7.929, 4.284, -7.92], [-8.159, -7.14, -7.837], [-8.024, -5.692, -6.018], [-6.018, 1.294, -6.018], [-8.024, 0.0, -6.018], [-10.03, -4.398, -6.018], [-4.012, -5.692, -6.018], [-2.006, 1.294, -6.018], [-4.012, 0.0, -6.018], [-6.018, -4.398, -6.018], [-12.035, -5.692, -6.018], [-2.006, -4.398, -6.018], [-6.018, 2.846, -4.012], [-10.03, -2.846, -4.012], [-6.018, -8.538, -4.012], [-6.018, -2.846, -4.012], [-2.006, -2.846, -4.012], [-8.024, -6.986, -4.012], [-8.024, -1.294, -4.012], [-4.012, -6.986, -4.012], [-4.012, -1.294, -4.012], [-8.024, 4.398, -4.012], [-8.024, -5.692, -2.006], [-6.018, 1.294, -2.006], [-8.024, 0.0, -2.006], [-10.03, -4.398, -2.006], [-4.012, -5.692, -2.006], [-2.006, 1.294, -2.006], [-4.012, 0.0, -2.006], [-6.018, -4.398, -2.006], [-12.035, -5.692, -2.006], [-2.006, -4.398, -2.006], [-6.018, 2.846, 0.0], [-10.03, -2.846, 0.0], [-6.018, -8.538, 0.0], [-6.018, -2.846, 0.0], [-2.006, -2.846, 0.0], [-8.024, -6.986, 0.0], [-8.024, -1.294, 0.0], [-4.012, -6.986, 0.0], [-4.012, -1.294, 0.0], [-8.024, 4.398, 0.0], [-8.024, -5.692, 2.006], [-6.018, 1.294, 2.006], [-8.024, 0.0, 2.006], [-10.03, -4.398, 2.006], [-4.012, -5.692, 2.006], [-2.006, 1.294, 2.006], [-4.012, 0.0, 2.006], [-6.018, -4.398, 2.006], [-12.035, -5.692, 2.006], [-2.006, -4.398, 2.006], [-6.018, 2.846, 4.012], [-10.03, -2.846, 4.012], [-6.018, -8.538, 4.012], [-6.018, -2.846, 4.012], [-2.006, -2.846, 4.012], [-8.024, -6.986, 4.012], [-8.024, -1.294, 4.012], [-4.012, -6.986, 4.012], [-4.012, -1.294, 4.012], [-8.024, 4.398, 4.012], [-8.024, -5.692, 6.018], [-6.018, 1.294, 6.018], [-8.024, 0.0, 6.018], [-10.03, -4.398, 6.018], [-4.012, -5.692, 6.018], [-2.006, 1.294, 6.018], [-4.012, 0.0, 6.018], [-6.018, -4.398, 6.018], [-12.035, -5.692, 6.018], [-2.006, -4.398, 6.018], [-8.2, -1.334, 7.91], [-8.092, -7.091, 7.957], [-7.824, 4.394, 7.958], [-1.861, -2.687, 7.808], [-4.009, -6.93, 8.06], [-3.986, -1.311, 8.037], [-6.162, -2.815, 8.066], [-6.039, -8.585, 8.198], [-5.97, 2.562, 8.205], [-10.133, -3.141, 8.342], [-8.243, 0.136, 9.77], [-2.937, 0.347, 9.811], [-4.028, -5.348, 9.921], [-8.724, -6.282, 10.11], [-7.489, 5.605, 10.003], [-1.92, -3.853, 10.11], [-3.951, -2.371, 10.438], [-5.673, 0.666, 10.361], [-5.87, -3.86, 10.62], [-9.372, -1.604, 11.05], [-6.223, -7.838, 11.02], [-6.551, 3.183, 11.035], [-9.818, -3.973, 11.142], [-3.787, -7.516, 11.532], [-6.817, -1.647, 11.655], [-0.932, -1.992, 11.592], [-4.313, 2.792, 12.019], [-1.245, 1.208, 11.742], [-2.254, -5.201, 12.145], [-6.801, -5.653, 12.127], [-7.237, 1.087, 12.548], [-4.376, -0.433, 12.53], [-6.562, 5.16, 12.765], [-4.722, -3.327, 13.023], [-3.414, -9.351, 13.128], [-4.459, -5.842, 13.227], [-8.701, -4.568, 13.232], [-5.782, -7.988, 13.441], [-9.172, -2.062, 13.411], [-3.097, 1.336, 13.627], [-7.737, 3.179, 13.711], [-6.499, -0.908, 14.449], [-5.447, 2.137, 14.498], [-2.114, -2.324, 14.226], [-7.222, -3.547, 14.866], [-8.26, -6.508, 14.682], [-0.876, 0.725, 14.634], [-3.594, -7.61, 14.903], [-2.867, -4.907, 14.912], [-10.094, -4.298, 15.34], [-5.623, -5.793, 15.438], [-8.118, 1.438, 15.405], [-3.661, -0.163, 15.512], [-4.593, -2.779, 15.658], [-7.049, 4.359, 15.66], [-9.062, -1.409, 15.831], [-6.78, -8.672, 15.737], [-1.357, -0.676, 17.128], [-4.855, 3.592, 17.338], [-2.239, -3.37, 17.078], [-5.826, 0.761, 17.055], [-3.365, -6.258, 17.369], [-6.8, -2.01, 17.291], [-4.307, -9.195, 17.2], [-7.88, -5.021, 17.226], [-4.123, -1.336, 18.134], [-7.59, 2.858, 17.982], [-5.137, -4.144, 17.99], [-8.559, 0.144, 18.047], [-6.095, -7.127, 18.008], [-9.595, -2.833, 18.06], [-3.082, 1.329, 18.006], [-10.634, -5.644, 18.028], [-1.815, -2.029, 19.618], [-5.372, 2.015, 19.608], [-2.749, -4.73, 19.661], [-6.352, -0.674, 19.851], [-3.85, -7.761, 19.761], [-7.293, -3.458, 19.956], [-0.761, 0.773, 19.779], [-8.314, -6.24, 19.838], [-4.525, -2.749, 20.642], [-8.021, 1.456, 20.64], [-5.439, -5.55, 20.3], [-9.082, -1.339, 20.554], [-6.638, -8.674, 20.382], [-10.147, -4.103, 20.561], [-3.586, 0.016, 20.643], [-7.252, 4.18, 20.48]]}, "structure_relaxed_in_r2scan": {"lattice_angstrom": [[-8.024, 5.692, 0.0], [-4.012, -11.384, 0.0], [2.431, 4.312, 37.649]], "species": ["Ti", "Ti", "Ti", "Ti", "Ti", "Ti", "Ti", "Ti", "Ti", "Ti", "Ti", "Ti", "Ti", "Ti", "Ti", "Ti", "Ti", "P", "Ti", "Ti", "P", "P", "P", "Ti", "Ti", "Ti", "Ti", "Ti", "P", "Ti", "Ti", "Ti", "Ti", "Ti", "Ti", "Ti", "P", "P", "P", "P", "Al", "P", "Ti", "Al", "In", "Al", "Al", "P", "In", "In", "In", "In", "In", "P", "P", "P", "P", "Al", "P", "Al", "P", "Al", "P", "Al", "P", "Al", "P", "In", "In", "In", "In", "In", "P", "P", "P", "P", "P", "Al", "P", "Al", "P", "Al", "P", "Al", "P", "Al", "P", "In", "In", "In", "In", "In", "P", "P", "P", "P", "P", "Al", "P", "Al", "P", "Al", "P", "Al", "P", "Al", "P", "In", "In", "In", "In", "In", "P", "P", "P", "P", "P", "Al", "P", "Al", "P", "Al", "P", "Al", "P", "Al", "P", "P", "P", "P", "In", "P", "P", "In", "In", "In", "In", "Al", "In", "Al", "Al", "Al", "P", "Ti", "Al", "P", "P", "P", "P", "Ti", "Ti", "Ti", "Ti", "Ti", "Ti", "Ti", "Ti", "Ti", "Ti", "Ti", "Ti", "P", "P", "P", "Ti", "Ti", "P", "P", "Ti", "Ti", "Ti", "Ti", "Ti", "Ti", "Ti", "Ti", "Ti", "Ti", "Ti", "Ti", "Ti", "Ti", "Ti", "Ti", "Ti", "Ti", "Ti", "Ti", "Ti", "Ti", "Ti", "Ti", "Ti", "Ti", "Ti", "Ti", "Ti", "Ti", "Ti", "Ti", "Ti", "Ti", "Ti", "Ti", "Ti", "Ti", "Ti", "Ti", "Ti", "Ti", "Ti", "Ti", "Ti", "Ti", "Ti", "Ti"], "cartesian_positions_angstrom": [[-7.376, -0.753, -15.758], [-1.692, 0.994, -15.624], [-4.46, -7.52, -15.614], [-8.242, -3.525, -15.42], [-3.661, -4.769, -15.394], [-9.282, -6.252, -15.247], [-2.822, -1.896, -15.282], [-6.524, 2.253, -15.238], [-5.426, -2.651, -14.748], [-4.889, 0.02, -15.133], [-9.139, 1.36, -14.817], [-3.809, 2.758, -14.768], [-8.228, 4.526, -14.54], [-11.199, -4.178, -14.577], [-6.322, -5.411, -14.432], [-9.874, -1.465, -14.337], [-2.753, 0.322, -13.463], [-4.061, -6.175, -13.361], [-5.574, -8.223, -13.314], [-7.295, -0.126, -13.218], [-7.881, -6.799, -13.127], [-5.138, 1.346, -13.117], [-7.902, 2.376, -13.061], [-9.0, -4.494, -12.866], [-4.018, -3.759, -12.573], [-6.266, 4.206, -12.542], [-6.7, -2.983, -12.457], [-9.839, 0.346, -12.112], [-8.832, -1.943, -12.068], [-4.759, -0.976, -12.214], [-1.584, -1.961, -12.03], [-4.541, -10.534, -11.997], [-3.165, -8.012, -11.702], [-6.0, -5.977, -11.643], [-3.525, 2.375, -11.532], [-6.514, 1.839, -11.065], [-2.662, -0.013, -11.012], [-10.377, -4.812, -10.849], [-5.334, -8.318, -10.764], [-5.628, -3.919, -10.408], [-7.143, -0.77, -10.547], [-2.267, -3.707, -10.415], [-8.204, -3.48, -10.212], [-7.596, 4.573, -10.159], [-8.403, -6.506, -10.161], [-3.718, -5.641, -10.03], [-4.644, 0.391, -9.691], [-7.963, -1.375, -8.325], [-6.099, 2.486, -8.24], [-10.13, -2.965, -8.203], [-5.923, -2.854, -7.991], [-2.055, -2.763, -8.017], [-6.009, -8.441, -8.07], [-3.946, -6.888, -7.984], [-4.048, -1.188, -7.989], [-7.968, 4.278, -7.887], [-8.185, -7.217, -7.746], [-8.024, -5.692, -6.018], [-6.018, 1.294, -6.018], [-8.024, 0.0, -6.018], [-10.03, -4.398, -6.018], [-4.012, -5.692, -6.018], [-2.006, 1.294, -6.018], [-4.012, 0.0, -6.018], [-6.018, -4.398, -6.018], [-12.035, -5.692, -6.018], [-2.006, -4.398, -6.018], [-6.018, 2.846, -4.012], [-10.03, -2.846, -4.012], [-6.018, -8.538, -4.012], [-6.018, -2.846, -4.012], [-2.006, -2.846, -4.012], [-8.024, -6.986, -4.012], [-8.024, -1.294, -4.012], [-4.012, -6.986, -4.012], [-4.012, -1.294, -4.012], [-8.024, 4.398, -4.012], [-8.024, -5.692, -2.006], [-6.018, 1.294, -2.006], [-8.024, 0.0, -2.006], [-10.03, -4.398, -2.006], [-4.012, -5.692, -2.006], [-2.006, 1.294, -2.006], [-4.012, 0.0, -2.006], [-6.018, -4.398, -2.006], [-12.035, -5.692, -2.006], [-2.006, -4.398, -2.006], [-6.018, 2.846, 0.0], [-10.03, -2.846, 0.0], [-6.018, -8.538, 0.0], [-6.018, -2.846, 0.0], [-2.006, -2.846, 0.0], [-8.024, -6.986, 0.0], [-8.024, -1.294, 0.0], [-4.012, -6.986, 0.0], [-4.012, -1.294, 0.0], [-8.024, 4.398, 0.0], [-8.024, -5.692, 2.006], [-6.018, 1.294, 2.006], [-8.024, 0.0, 2.006], [-10.03, -4.398, 2.006], [-4.012, -5.692, 2.006], [-2.006, 1.294, 2.006], [-4.012, 0.0, 2.006], [-6.018, -4.398, 2.006], [-12.035, -5.692, 2.006], [-2.006, -4.398, 2.006], [-6.018, 2.846, 4.012], [-10.03, -2.846, 4.012], [-6.018, -8.538, 4.012], [-6.018, -2.846, 4.012], [-2.006, -2.846, 4.012], [-8.024, -6.986, 4.012], [-8.024, -1.294, 4.012], [-4.012, -6.986, 4.012], [-4.012, -1.294, 4.012], [-8.024, 4.398, 4.012], [-8.024, -5.692, 6.018], [-6.018, 1.294, 6.018], [-8.024, 0.0, 6.018], [-10.03, -4.398, 6.018], [-4.012, -5.692, 6.018], [-2.006, 1.294, 6.018], [-4.012, 0.0, 6.018], [-6.018, -4.398, 6.018], [-12.035, -5.692, 6.018], [-2.006, -4.398, 6.018], [-8.189, -1.304, 7.929], [-8.04, -7.097, 7.96], [-7.808, 4.367, 7.946], [-1.837, -2.729, 7.851], [-3.989, -6.894, 8.097], [-3.968, -1.332, 8.011], [-6.146, -2.809, 8.074], [-5.965, -8.606, 8.226], [-5.922, 2.559, 8.189], [-10.103, -3.137, 8.341], [-8.279, 0.156, 9.814], [-3.083, 0.384, 9.795], [-4.047, -5.284, 9.961], [-8.658, -6.184, 10.049], [-7.514, 5.587, 9.975], [-1.974, -3.816, 10.213], [-3.981, -2.32, 10.378], [-5.789, 0.833, 10.391], [-5.884, -3.815, 10.665], [-9.382, -1.662, 10.987], [-6.28, -7.78, 11.029], [-6.64, 3.197, 11.058], [-9.833, -3.986, 11.098], [-3.808, -7.545, 11.492], [-6.894, -1.616, 11.678], [-1.198, -1.757, 11.67], [-4.347, 2.825, 12.013], [-1.273, 1.288, 11.576], [-2.088, -5.316, 12.137], [-6.784, -5.606, 12.124], [-7.326, 1.27, 12.581], [-4.432, -0.39, 12.498], [-6.453, 5.075, 12.676], [-4.746, -3.284, 13.031], [-3.447, -9.392, 13.107], [-4.448, -5.818, 13.15], [-8.74, -4.578, 13.186], [-5.752, -8.021, 13.43], [-9.243, -2.107, 13.346], [-3.114, 1.336, 13.585], [-8.026, 3.472, 13.738], [-6.53, -0.804, 14.423], [-5.418, 2.061, 14.533], [-2.292, -2.341, 14.458], [-7.28, -3.487, 14.791], [-8.246, -6.469, 14.678], [-0.928, 0.291, 14.197], [-3.593, -7.621, 14.889], [-2.867, -4.914, 14.859], [-10.113, -4.312, 15.327], [-5.629, -5.826, 15.37], [-8.157, 1.583, 15.461], [-3.736, -0.143, 15.482], [-4.711, -2.87, 15.686], [-6.984, 4.398, 15.68], [-9.069, -1.351, 15.767], [-6.823, -8.698, 15.691], [-1.34, -0.683, 17.037], [-4.835, 3.578, 17.298], [-2.323, -3.466, 17.196], [-5.881, 0.724, 17.082], [-3.358, -6.244, 17.286], [-6.843, -2.037, 17.3], [-4.361, -9.289, 17.14], [-7.842, -4.972, 17.171], [-4.107, -1.39, 18.064], [-7.576, 2.895, 17.978], [-5.163, -4.183, 18.046], [-8.592, 0.096, 18.055], [-6.068, -7.114, 17.972], [-9.618, -2.824, 18.005], [-3.102, 1.327, 18.009], [-10.558, -5.663, 18.047], [-1.824, -2.049, 19.604], [-5.37, 2.078, 19.6], [-2.826, -4.823, 19.68], [-6.348, -0.66, 19.74], [-3.835, -7.747, 19.702], [-7.391, -3.49, 19.846], [-0.783, 0.727, 19.677], [-8.34, -6.29, 19.762], [-4.546, -2.782, 20.601], [-8.054, 1.49, 20.521], [-5.587, -5.607, 20.407], [-9.072, -1.336, 20.55], [-6.587, -8.649, 20.36], [-10.19, -4.184, 20.567], [-3.582, -0.002, 20.593], [-7.198, 4.192, 20.489]]}}], "notes_on_the_results": {"notes": ["in cells 1, 2 and 3 the two interfaces together are rich in the semiconductor's anions, as the search could choose among a face's endings and add atoms; a real contact with fewer to draw on could have another barrier", "in all of its cells the two crystals have mixed, so the interface isn't abrupt: the barrier there is that of the mixed layer found, and not of the contact's own crystal and face, and the interface energy includes the heat of that reaction, as far as this thin cell and short search let it go", "the search could add or remove atoms at the chemical potentials given, as if from a reservoir, and the interface energy includes what that gained; had the two crystals been their only source, with pure elements left over or the alloy's proportions shifted, the same cells would give −1.11 J/m², or less if those elements reacted in turn"]}, "run_times": ["structure search with the learned potential PET-MAD, 7 runs (176 to 235 atoms): 498 to 1,034 s each on 16 vCPUs (AMD EPYC, Intel Xeon).", "r²SCAN relaxation in our DFT code, 3 runs (176 to 216 atoms): 383 to 1,278 s each on 16 vCPUs (AMD EPYC, Intel Xeon).", "r²SCAN single point in our DFT code (180 atoms): 1,753 s on 16 vCPUs (AMD EPYC).", "r²SCAN single point in our DFT code (176 atoms): 227 s on 16 vCPUs (AMD EPYC).", "r²SCAN single point in our DFT code (216 atoms): 125 s on 60 vCPUs (Intel Xeon)."]}